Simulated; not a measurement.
{"formula": "HfVCo", "space_group": "Amm2", "property": "magnetic ground state among collinear orders", "method": {"name": "r²SCAN", "program": "dft", "known_error": "On metals of V to Ni other than oxides and halides in our tests, it told rightly whether a magnet has a net moment or is an antiferromagnet in 82 of 96, made strong magnets' net moments 14% too large on average, and gave moments to 13 of 22 that have no magnetic order. Its competing phases and elements may have used any of our builds. Put on one zero, their energies agreed within 0.13 meV per atom in nine of ten, but about one magnetic run in fifty ended in another state."}, "notes": ["The moments are spins alone, and a site's is that within a sphere whose radius is about 0.4 of its atom's shortest bond.", "A label such as Hf1 counts that element's sites, in the structure's order.", "The values with spin–orbit coupling rest on a further run, with no atom moved and the spins started along c. All the others leave it out.", "r²SCAN puts the magnetic metals Cr, Fe and Co too low in energy beside many of their compounds, so one that has been made can seem unstable, most of all where that element is among its competing phases.", "Plain r²SCAN's moments in the antiferromagnetic metals that we tested were about right where the measured ones are large, but 1 to 2 μB too high where those are about 2 μB or less. Plain r²SCAN also gives moments, small or large, to many metals that have no magnetic order."], "caution": "Some of these results are doubtful; see the notes after them.", "values": {"magnetic_order": "antiferromagnetic", "kind_of_order_is_decided_in_this_method": true, "net_moment_μB_per_formula_unit": 0.0, "site_moments_μB": {"Hf1": [0.05, -0.05], "V2": [0.28, -0.28], "Co1": [0.98, -0.98], "Co2": [1.23, -1.23]}, "with_spin_orbit": {"sizes_of_spin_moments_μB": {"V": {"from": 0.0, "to": 0.27}, "Co": {"from": 0.98, "to": 1.2}}}, "without_it_on_the_same_k_points": {"sizes_of_spin_moments_μB": {"V": {"from": 0.0, "to": 0.26}, "Co": {"from": 0.99, "to": 1.21}}}, "list_of_orders": [{"order": "the ground state's order (spins opposed in all of the Co1–V2 pairs at 2.39 Å, all of the Co2–V2 pairs at 2.43 Å, none of the Co2–Co2 pairs at 2.46 Å, none of the Co2–V2 pairs at 2.50 Å and all of the Co1–Co1 pairs at 4.18 Å)", "energy_meV_per_magnetic_atom": -15.8}, {"order": "spins opposed in all of the Co1–V2 pairs at 2.39 Å, all of the Co2–V2 pairs at 2.43 Å, none of the Co2–Co2 pairs at 2.46 Å, none of the Co2–V2 pairs at 2.50 Å and none of the Co1–Co1 pairs at 4.18 Å", "energy_meV_per_magnetic_atom": -11.7}, {"order": "spins opposed in all of the Co1–V2 pairs at 2.39 Å, all of the Co2–V2 pairs at 2.43 Å, none of the Co2–Co2 pairs at 2.46 Å, all of the Co2–V2 pairs at 2.50 Å and none of the Co1–Co1 pairs at 4.18 Å (0.4 μB on V)", "energy_meV_per_magnetic_atom": 0}]}, "structure": {"cell": {"a": 8.276, "b": 5.067, "c": 8.446}, "sites": [["Hf", "4c", 0.1963, 0, 0], ["Hf", "4c", 0.3178, 0, 0.3372], ["V", "2a", 0, 0, 0.4953], ["V", "2b", 0.5, 0, 0.8168], ["V", "4d", 0, 0.246, 0.2518], ["Co", "4c", 0.2528, 0, 0.6688], ["Co", "4e", 0.5, 0.2433, 0.0723]], "relaxed_in": "r²SCAN", "starting_structure": "a calculated one, made by putting other elements into a structure from the Materials Project or the Crystallography Open Database and relaxing it with the learned potential PET-OMat"}, "ground_state": {"method": "r²SCAN", "program": "dft", "energy_above_hull_meV_per_atom": 84}, "notes_on_the_results": {"notes": ["By their coarse meshes of k-points, the list's energies can be several meV off.", "Another structure of this formula, one from Alexandria in space group Imma, lies 24 meV per atom below the crystal.", "Spins are parallel out to 4.09 Å, and opposed in all of the Co1–Co2 pairs at 4.16 Å and in all of the Co1–Co1 pairs at 4.18 Å. The spins form (102) layers 1.8 to 2.0 Å apart, two up and two down.", "This is the lowest state found from 21 collinear starts. The list's distances and energies, per Co, are from rougher runs with fewer k-points, on the structure relaxed from parallel spins. With the two compared states relaxed and with the full k-points, this state lies 15.4 meV per Co below the state that parallel spins led to. Some spins of a parallel start turned over by themselves, so there is no relaxed parallel state to compare with. The list leaves out further states, from 0.0 up."]}}